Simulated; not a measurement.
{"formula": "RuRhAl2", "space_group": "P4/mmm", "property": "orbital make-up of the electronic states", "method": {"name": "r²SCAN, with Löwdin's projections of the states", "program": "our DFT code", "known_error": "In our tests on 61 crystals, our DFT code and VASP agreed within 0.05 eV on a centre and 1 point on a share nine times in ten, but another choice of orbitals often changes a share by 10 to 60% of itself, and typically moves a centre by 0.1 eV, or by 0.3 for an early metal's d and 0.7 for a metal's p."}, "notes": ["Our DFT code projects the states on free atoms' orbitals, made orthogonal by Löwdin's method, and our own script averages over energy, so counts and shares are approximate.", "A shell's centre is the mean energy of the middle 80% of its filled states, over all its element's atoms, and its marks are the means around their 10% and 90% points. Its count includes its share of the bonds, so a formally empty shell has one too.", "Energies are from the Fermi level, and states are counted down to −12 eV, or −17 for Al 3p. A shell may have gaps between its marks, so its centre is a mean and needn't be a level. Weight in a distant band can pull a mark far out, and the centre too.", "Densities of states are of both spins, and are converged to about 5%, except beside narrow peaks and in dips. Those at the Fermi level are averaged over about 0.1 eV, so beside a steep edge they take in its tail.", "The rest of the states lies in shells that aren't named, such as most elements' outer s, or in no orbital, as between the atoms. Most metals' empty p shells aren't projected on, so their neighbours' counts and shares take in part of that weight."], "structure": {"cell": {"a": 2.977, "c": 5.961}, "sites": [["Ru", "1a", 0, 0, 0], ["Rh", "1b", 0, 0, 0.5], ["Al", "2h", 0.5, 0.5, 0.2438]], "relaxed_in": "r²SCAN", "starting_structure": "a calculated one from the Open Quantum Materials Database"}, "values": {"filled_shells": {"Ru 4d": {"electrons_per_atom": 7.7, "centre_eV": -2.13, "lower_mark_eV": -4.9, "upper_mark_eV": -0.5}, "Rh 4d": {"electrons_per_atom": 8.5, "centre_eV": -2.86, "lower_mark_eV": -5.2, "upper_mark_eV": -1.2}, "Al 3p": {"electrons_per_atom": 2.0, "centre_eV": -3.94, "lower_mark_eV": -7.3, "upper_mark_eV": -1.1}}, "states_at_the_fermi_level_per_eV_per_atom": 0.36, "mean_states_per_eV_per_atom_in_ranges_from_the_fermi_level": {"−1.5 to 0 eV": 0.88, "−0.3 to 0 eV": 0.52, "0 to 0.3 eV": 0.31, "0 to 1.5 eV": 0.21}, "shares_at_the_fermi_level_percent": {"Ru 4d": 53, "Rh 4d": 22, "Al 3p": 19, "the rest": 7}, "states_at_the_fermi_level_per_eV_per_atom_of_its_element": {"Ru 4d": 0.76, "Rh 4d": 0.31, "Al 3p": 0.13}}, "ground_state": {"method": "r²SCAN", "program": "our DFT code", "energy_above_hull_meV_per_atom": 17, "magnetic_order": "none"}, "notes_on_the_results": {"notes": ["Within 1.5 eV of the Fermi level the density of states, per eV and atom and averaged over about 0.1 eV, is highest (1.28) at −1.10 eV. It stays above half of that from −2.73 to −0.28 eV, which reaches beyond those 1.5 eV. Within 1.5 eV of the Fermi level it is lowest (0.15) at +0.60 eV.", "The remaining notes are on the crystal's structure and ground state.", "The crystal lies 17 meV per atom above another structure of this formula, one from the Materials Project in space group Fm-3m."]}, "run_times": {"this_property": ["Our DFT code, r²SCAN single point with density of states (4 atoms, 864 k-points, 5,324-point k-mesh for the density of states): 31 s on 4 vCPUs (Intel Xeon)."]}}